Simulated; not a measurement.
{"material": "amorphous SiO₂/largely crystalline HfO₂ with an oxide layer of 75% In and 25% Lu", "family": "dipole layers between amorphous silica and largely crystalline hafnia", "design": {"dopant": "In", "codopant": "Lu", "share": 25}, "added_cations_1e14_per_cm2": {"In": 5.44, "Lu": 1.81}, "method": "Learned potentials made this structure. NEP89 quenched the two films, and PET-MAD relaxed them, and then, with every mass set to 25 u, melted the middle of the stack at 5000 K, held it at 3200 K for 4.5 ps, cooled it to 1400 K in 9 ps and then to 100 K, and relaxed it. r²SCAN at 500 eV (PAW, Γ point, dipole correction) then relaxed it for up to 12 steps, towards 0.12 eV/Å. Atoms tagged 0 stayed where the potentials put them, and those tagged 2 moved as one body. The undoped stacks' and crystalline oxides' values were calculated beforehand in the DFT code, with the same PAW files. A threshold shift is the vacuum step of a blank, which is the same stack with a layer of HfO₂, less this stack's.", "check_against_measurements": "This method missed its check: for six elements, differences between mean shifts were 0.32 V off, where 0.25 was allowed and predicting no change gives 0.44. That supports a large change's direction, and not its size. The other quantities are unchecked. No measured shift was compared for In. No measured shift was compared for Lu.", "limits": "There is no silicon channel, gate metal or fixed charge, and the layer was put at the interface by hand. The potentials have no explicit long-range electrostatics. PET-MAD's energies favour large dipoles more than r²SCAN's do, so it probably exaggerates differences between layers. The slab's free faces can set its gap. The melt's height is fixed by an assumed volume for each oxide, which the added thickness mostly repeats.", "note": "This is one small glass. Its step scatters from glass to glass by 0.6 to 1.2 V, depending on the layer, so only the mean of many is a prediction. A state's shares are as the DFT code divides it among the atoms, and another division would give other shares.", "zero_of_the_shifts": "The blank only adds HfO₂ to HfO₂, which should shift nothing, yet its vacuum step lies 0.26 ± 0.05 V from that of the stack with no layer, for an unknown cause. So the zero of these shifts is unsure by about that much, and those from the blank were mostly more negative than the measured ones. This layer's mean shift is negative from the blank and positive from the stack with no layer, so the calculation doesn't show which way it moves a threshold.", "threshold_shift_of_all_cells_V": {"mean": -0.205, "standard_error": 0.072, "cells": 127, "mean_from_the_stack_with_no_layer": 0.057}, "r2SCAN": {"vacuum_step_hafnia_less_silica_eV": -1.948, "slab_gap_eV": 3.043, "highest_filled_state_shares": {"O": 0.88, "Si": 0.0, "Hf": 0.01, "In": 0.03, "Lu": 0.08}, "lowest_empty_state_shares": {"O": 0.56, "Si": 0.01, "Hf": 0.05, "In": 0.35, "Lu": 0.03}, "threshold_shift_V": 0.118, "largest_force_left_eV_per_angstrom": 0.615, "dopants": {"In": {"effective_coordination_number": 4.62, "oxygen_bond_angstrom": 2.116, "share_of_its_oxygens_on_Si": 0.15, "share_of_its_oxygens_on_Hf": 0.65}, "Lu": {"effective_coordination_number": 4.27, "oxygen_bond_angstrom": 2.136, "share_of_its_oxygens_on_Si": 0.11, "share_of_its_oxygens_on_Hf": 0.67}}, "Si_O_Si_bridges": 46, "oxygens_on_one_Si": 4, "O_O_bonds": 0}, "structure_from_the_learned_potentials": {"cell_angstrom": [10.5, 10.5, 29.0], "elements": "O O Si O O Si O O O O Si Si O Si O O Si Si Si O Si O O O Si Si O O O O Si Si O O O O Si O O O O O Si O Si Si O Si O O O O Si O O O O O O O O Si O Si Si Si O O Si O O O O O Hf O O O O O O Hf Hf Hf Hf O Hf Hf O O O O O O O Hf O Hf O O O O O O Hf O Hf Hf O O Hf O Hf O O O O O Hf Hf Hf O O Hf O O O Hf O O O Hf Hf O O Hf O O O O Hf Hf O O O In In Lu O O O O O In O In O O In Lu O O O In", "tags": "10011100110111100111001010010100011010000001010000110001011001111111010121122121211112211111222221211221122211222122111111112222111221221211222211111111111111111111", "positions_angstrom": [[0.941, 5.329, 12.007], [4.109, 6.675, 7.456], [1.584, 4.051, 7.979], [8.965, 9.537, 12.206], [7.099, 5.813, 11.226], [1.447, 4.077, 11.177], [2.352, 7.379, 5.703], [8.678, 5.124, 7.596], [3.562, 2.185, 9.913], [8.779, 3.442, 9.681], [1.629, 8.667, 6.424], [8.411, 5.78, 12.185], [1.857, 0.461, 14.369], [1.534, 9.026, 9.547], [6.419, 10.393, 12.179], [1.655, 8.47, 8.05], [7.398, 9.168, 8.512], [2.481, 8.506, 12.205], [7.866, 10.48, 11.434], [2.881, 3.653, 11.859], [3.836, 0.393, 6.281], [2.869, 3.189, 7.511], [5.524, 7.926, 12.91], [0.127, 3.354, 7.815], [4.574, 6.645, 12.67], [7.943, 5.652, 6.232], [7.91, 9.407, 5.412], [0.036, 8.901, 10.153], [6.96, 10.434, 7.592], [3.555, 9.685, 12.533], [5.672, 6.67, 7.876], [6.789, 10.482, 5.971], [5.194, 10.15, 5.731], [2.031, 0.071, 9.551], [2.987, 7.167, 13.037], [5.534, 3.272, 6.638], [10.03, 8.445, 11.635], [0.074, 8.82, 5.936], [6.182, 8.06, 8.572], [6.534, 6.389, 6.545], [7.602, 4.289, 5.36], [2.514, 9.981, 6.029], [3.943, 3.288, 6.282], [4.616, 10.338, 10.278], [9.007, 8.393, 6.138], [4.814, 0.041, 11.886], [3.984, 0.674, 7.887], [2.973, 6.073, 6.45], [8.116, 2.613, 7.263], [3.692, 1.853, 5.527], [0.332, 2.818, 11.328], [1.68, 4.343, 9.584], [9.042, 3.619, 8.111], [3.614, 4.779, 5.628], [7.008, 1.477, 5.327], [4.55, 6.155, 11.106], [8.846, 6.849, 5.585], [2.488, 8.236, 10.602], [8.825, 4.192, 12.161], [8.65, 8.45, 7.736], [5.913, 5.393, 8.844], [3.532, 0.675, 9.402], [8.457, 1.516, 11.422], [9.202, 2.952, 11.17], [4.132, 2.826, 11.284], [5.77, 5.258, 10.488], [9.378, 6.969, 11.577], [5.435, 3.723, 10.9], [7.038, 2.917, 6.097], [7.735, 9.799, 9.954], [1.665, 5.462, 7.201], [4.53, 1.604, 12.273], [0.518, 5.892, 23.667], [10.029, 9.464, 16.3], [2.66, 4.196, 19.584], [8.158, 7.634, 21.658], [5.437, 0.638, 21.853], [2.727, 5.777, 15.603], [8.202, 2.382, 23.612], [4.026, 9.418, 19.998], [0.512, 2.393, 23.672], [7.849, 0.661, 19.457], [2.631, 7.658, 19.584], [0.086, 5.894, 18.17], [5.304, 5.749, 18.227], [0.51, 9.395, 23.673], [6.91, 4.133, 23.24], [8.036, 7.626, 19.606], [1.282, 0.435, 18.012], [9.01, 1.548, 14.776], [1.496, 3.764, 14.415], [6.468, 4.049, 17.955], [8.158, 4.131, 21.654], [8.202, 9.379, 23.618], [5.437, 4.138, 21.85], [1.66, 7.644, 23.244], [0.187, 0.64, 21.856], [2.598, 0.563, 19.614], [2.908, 7.65, 21.657], [4.07, 2.467, 19.921], [9.366, 4.079, 18.043], [8.158, 0.63, 21.66], [5.437, 7.641, 21.852], [9.257, 2.358, 19.986], [5.212, 2.388, 18.138], [0.185, 7.643, 21.857], [4.322, 2.389, 22.139], [6.908, 7.634, 23.243], [1.141, 2.307, 16.439], [5.739, 6.587, 16.447], [1.658, 0.643, 23.247], [8.207, 5.878, 23.613], [9.573, 2.388, 22.141], [6.733, 2.306, 19.683], [5.761, 2.386, 23.667], [2.953, 9.395, 23.617], [6.852, 9.22, 19.199], [1.513, 2.419, 19.658], [7.942, 4.051, 19.474], [0.077, 9.356, 18.261], [2.555, 3.803, 16.162], [3.869, 0.696, 18.051], [3.915, 4.258, 17.941], [0.13, 2.382, 18.191], [2.908, 4.141, 21.654], [2.958, 5.893, 23.608], [2.956, 2.396, 23.615], [9.575, 5.887, 22.141], [1.244, 7.682, 17.977], [4.034, 2.443, 16.219], [1.503, 5.903, 19.75], [9.571, 9.39, 22.144], [6.907, 0.633, 23.244], [9.288, 9.4, 19.943], [5.764, 5.887, 23.664], [4.325, 5.89, 22.135], [9.333, 5.87, 19.962], [0.187, 4.138, 21.856], [1.398, 4.294, 17.852], [1.495, 9.337, 19.896], [1.663, 4.141, 23.242], [4.321, 9.39, 22.142], [5.76, 9.386, 23.67], [2.908, 0.647, 21.66], [6.52, 0.779, 17.595], [6.52, 7.016, 14.496], [3.796, 7.411, 15.949], [8.229, 0.164, 16.004], [0.011, 6.094, 15.93], [6.815, 6.035, 19.501], [9.195, 0.788, 17.959], [7.55, 8.661, 15.345], [8.297, 6.212, 13.757], [5.139, 9.497, 18.047], [0.873, 8.505, 12.633], [9.259, 7.63, 15.691], [4.075, 5.818, 20.013], [4.065, 7.532, 18.115], [2.894, 0.598, 16.063], [1.214, 5.767, 14.02], [5.002, 5.605, 13.812], [4.193, 9.38, 16.098], [9.128, 7.498, 17.943], [0.434, 1.887, 14.405]]}, "structure_after_r2SCAN": {"cell_angstrom": [10.5, 10.5, 29.0], "elements": "O O Si O O Si O O O O Si Si O Si O O Si Si Si O Si O O O Si Si O O O O Si Si O O O O Si O O O O O Si O Si Si O Si O O O O Si O O O O O O O O Si O Si Si Si O O Si O O O O O Hf O O O O O O Hf Hf Hf Hf O Hf Hf O O O O O O O Hf O Hf O O O O O O Hf O Hf Hf O O Hf O Hf O O O O O Hf Hf Hf O O Hf O O O Hf O O O Hf Hf O O Hf O O O O Hf Hf O O O In In Lu O O O O O In O In O O In Lu O O O In", "tags": "10011100110111100111001010010100011010000001010000110001011001111111010121122121211112211111222221211221122211222122111111112222111221221211222211111111111111111111", "positions_angstrom": [[0.945, 4.988, 12.222], [4.109, 6.675, 7.456], [1.584, 4.051, 7.979], [8.98, 9.34, 12.162], [7.285, 5.63, 11.217], [1.497, 3.963, 11.114], [2.352, 7.379, 5.703], [8.678, 5.124, 7.596], [3.528, 2.174, 9.929], [8.763, 3.371, 9.666], [1.629, 8.667, 6.424], [8.618, 5.556, 12.163], [2.366, -1.127, 14.486], [1.601, 8.965, 9.576], [6.52, 10.365, 12.174], [1.655, 8.47, 8.05], [7.398, 9.168, 8.512], [2.566, 8.527, 12.296], [7.963, 10.367, 11.428], [2.946, 3.631, 11.88], [3.836, 0.393, 6.281], [2.869, 3.189, 7.511], [5.877, 7.695, 12.976], [0.127, 3.354, 7.815], [4.672, 6.67, 12.684], [7.943, 5.652, 6.232], [7.91, 9.407, 5.412], [0.081, 8.753, 10.114], [6.96, 10.434, 7.592], [3.807, 9.621, 12.42], [5.672, 6.67, 7.876], [6.789, 10.482, 5.971], [5.194, 10.15, 5.731], [2.072, 0.028, 9.606], [3.146, 7.18, 12.993], [5.534, 3.272, 6.638], [10.12, 8.321, 11.613], [0.074, 8.82, 5.936], [6.182, 8.06, 8.572], [6.534, 6.389, 6.545], [7.602, 4.289, 5.36], [2.514, 9.981, 6.029], [3.943, 3.288, 6.282], [4.759, 10.434, 10.197], [9.007, 8.393, 6.138], [4.955, 0.067, 11.801], [3.984, 0.674, 7.887], [2.973, 6.073, 6.45], [8.116, 2.613, 7.263], [3.692, 1.853, 5.527], [0.452, 2.667, 11.039], [1.738, 4.421, 9.576], [9.042, 3.619, 8.111], [3.614, 4.779, 5.628], [7.008, 1.477, 5.327], [4.724, 6.114, 11.156], [8.846, 6.849, 5.585], [2.559, 8.226, 10.658], [8.962, 3.954, 12.15], [8.65, 8.45, 7.736], [5.913, 5.393, 8.844], [3.549, 0.664, 9.397], [8.621, 1.362, 11.398], [9.326, 2.789, 11.075], [4.194, 2.805, 11.255], [5.896, 5.212, 10.484], [9.546, 6.801, 11.624], [5.496, 3.676, 10.854], [7.038, 2.917, 6.097], [7.772, 9.758, 9.943], [1.665, 5.462, 7.201], [4.62, 1.606, 12.266], [1.018, 4.542, 23.655], [10.417, 8.2, 16.34], [3.12, 2.87, 19.576], [8.659, 6.283, 21.646], [5.938, -0.712, 21.841], [3.04, 4.3, 15.655], [8.703, 1.032, 23.6], [4.527, 8.078, 19.976], [1.013, 1.042, 23.66], [8.292, -0.678, 19.496], [3.114, 6.267, 19.567], [0.504, 4.536, 18.147], [5.772, 4.383, 18.127], [1.011, 8.045, 23.661], [7.411, 2.783, 23.228], [8.478, 6.291, 19.605], [1.452, -0.824, 18.365], [9.478, 0.402, 14.868], [1.834, 2.259, 14.48], [6.908, 2.664, 17.957], [8.659, 2.781, 21.642], [8.703, 8.028, 23.606], [5.938, 2.788, 21.838], [2.161, 6.293, 23.232], [0.688, -0.71, 21.844], [3.035, -0.791, 19.62], [3.409, 6.299, 21.645], [4.554, 1.068, 19.904], [9.78, 2.769, 18.039], [8.659, -0.72, 21.648], [5.938, 6.291, 21.84], [9.755, 1.052, 20.011], [5.675, 1.037, 18.168], [0.686, 6.293, 21.845], [4.823, 1.038, 22.127], [7.409, 6.283, 23.231], [1.8, 0.758, 16.564], [6.15, 5.204, 16.374], [2.159, -0.707, 23.235], [8.708, 4.527, 23.601], [10.074, 1.037, 22.129], [7.21, 0.981, 19.716], [6.262, 1.036, 23.655], [3.454, 8.044, 23.605], [7.317, 7.894, 19.241], [2.011, 1.143, 19.746], [8.396, 2.728, 19.47], [0.52, 7.94, 18.26], [3.023, 2.334, 16.186], [4.199, -0.711, 17.957], [4.341, 2.87, 17.896], [0.612, 1.066, 18.285], [3.41, 2.791, 21.642], [3.459, 4.543, 23.596], [3.456, 1.046, 23.604], [10.076, 4.537, 22.129], [1.714, 6.305, 17.921], [4.656, 1.098, 16.116], [1.954, 4.543, 19.714], [10.072, 8.04, 22.132], [7.408, -0.717, 23.232], [9.766, 8.05, 19.932], [6.266, 4.536, 23.652], [4.826, 4.54, 22.123], [9.802, 4.543, 19.957], [0.688, 2.788, 21.844], [1.8, 2.902, 17.831], [2.009, 7.907, 19.875], [2.164, 2.79, 23.23], [4.822, 8.04, 22.13], [6.261, 8.036, 23.658], [3.409, -0.703, 21.648], [6.885, -0.558, 17.655], [6.646, 6.606, 14.555], [4.128, 5.952, 15.932], [8.63, -0.938, 16.12], [0.251, 4.796, 15.894], [7.28, 4.704, 19.407], [9.524, -0.396, 17.967], [7.824, 7.604, 15.878], [8.458, 5.853, 13.785], [5.62, 8.114, 18.027], [0.932, 8.612, 12.566], [9.524, 6.404, 15.687], [4.554, 4.466, 19.984], [4.5, 6.181, 18.074], [3.789, -0.803, 15.816], [1.471, 4.284, 14.184], [4.881, 5.529, 13.878], [4.878, 7.91, 15.997], [9.581, 6.159, 17.947], [0.934, 0.27, 14.628]]}, "run_times": ["melt and quench of 2 cells with the learned potential PET-MAD, 64 runs (164 atoms): 2,206 to 5,253 s each on 4 vCPUs (AMD EPYC, Intel Xeon).", "r²SCAN relaxation, 128 runs (164 atoms): 121 to 874 s each on 16 vCPUs (AMD EPYC, Intel Xeon).", "HSE06 single point, 4 runs (164 atoms): 380 to 559 s each on 16 vCPUs (AMD EPYC)."]}